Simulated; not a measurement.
{"formula": "NiMnSe2", "space_group": "P4/mmm", "property": "band gap", "method": {"name": "HSE06, without phonons or spin–orbit coupling", "program": "dft", "known_error": "In our tests on 44 magnetic insulators of 3d metals, HSE06 missed the measured gap, mostly an edge of absorption, by 0.7 eV on average, and was usually too wide."}, "notes": ["Whether the gap is direct is judged in the zone of the magnetic cell, which is twice as large as the crystal's primitive cell and folds its bands.", "HSE06 can open a false gap in a magnetic chalcogenide, pnictide or intermetallic compound of V, Cr, Fe, Co or Ni that is really a metal, or make a real gap far too wide: in one of our tests three times the measured one.", "The remaining notes are on the crystal's structure and ground state.", "Without a U, r²SCAN+rVV10 can turn an insulating sulfide or selenide with moments into a metal, as r²SCAN did GaV₄S₈ in our tests, though most such metals had no gap in HSE06 either.", "r²SCAN+rVV10 can give a metal moments that are too large, or that the real one lacks, and can choose the wrong order."], "caution": "The crystal's structure or ground state is in some doubt; see the notes after the results.", "values": {"band_gap_eV": 0.63, "gap_type": "indirect", "least_direct_gap_eV": 1.47}, "structure": {"cell": {"a": 3.696, "c": 5.229}, "sites": [["Ni", "1a", 0, 0, 0], ["Mn", "1d", 0.5, 0.5, 0.5], ["Se", "1b", 0, 0, 0.5], ["Se", "1c", 0.5, 0.5, 0]], "relaxed_in": "r²SCAN+rVV10", "starting_structure": "a calculated one from the Alexandria database"}, "ground_state": {"method": "r²SCAN+rVV10", "program": "dft", "energy_above_hull_meV_per_atom": 92, "band_gap_eV": 0.0, "magnetic_order": "antiferromagnetic"}, "notes_on_the_results": {"notes": ["The structure was relaxed as a metal's, since r²SCAN+rVV10 leaves it no gap.", "The remaining notes are on the crystal's structure and ground state.", "The crystal's relaxation moved far from the starting structure.", "The crystal's relaxation began in space group P4mm with 4 atoms in the primitive cell, and ended within 0.03 Å of the higher symmetry of space group P4/mmm.", "The crystal's strongest bonds, judged by their lengths, formed layers before its relaxation, and now form a three-dimensional network.", "Another structure of this formula, one from the Materials Project in space group P-3m1, lies 87 meV per atom below the crystal.", "In its magnetic order, a distortion strains the crystal by up to 0.7%, which is averaged out in the structure that is given."]}, "run_times": {"this_property": ["HSE06 single point with band energies, 2 runs (8 atoms, 120 k-points, bands at 4 k-points, spin-polarised): 50 to 78 s each on 16 vCPUs.", "PBEsol+U single point, 2 runs (8 atoms, 16 k-points, spin-polarised): 6 to 7 s each on 4 vCPUs (AMD EPYC).", "PBEsol+U search for the lowest filling of the orbitals (8 atoms, 16 k-points, spin-polarised, light settings): 10 s on 4 vCPUs (AMD EPYC).", "Together these used 36 vCPU-minutes."]}}